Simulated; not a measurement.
{"series": "Impurities in place of O in the middle of the oxide, in a stack of monoclinic HfO₂(010) between TiN(001) electrodes with 3.7 more O per nm², by the element", "what_changes": "the element", "about": "These values are gathered from the members' own records, and the series may have further members that aren't given here. A pair of members is compared in the methods that have both. The methods disagree on it if two put it in opposite orders, each by more than any stated margin, and it's otherwise too close to tell if one is within that margin. Signs are counted likewise. A percentage is null where the mean size is within the margin. Agreement between methods doesn't show that they're right.", "quantities": [{"quantity": "the formation energy at the electrode's Fermi level, with atoms from their elements, in eV", "methods_and_checks": ["Plane-wave PAW DFT, with waves that fade out about a cutoff of 510 eV and end at 561, a shifted 2×2×1 k-mesh and 0.2 eV of Gaussian smearing, extrapolated to none. The meta-GGA r²SCAN relaxed all the atoms, and so did the screened hybrid HSE06 for a defect that was put over 3.5 Å into the oxide. The other values, with the meta-GGA LAK's and the GGA PBEsol's, are single points on r²SCAN's structures. Each functional's last run had a search for lower electronic states, and a free spin unless a note says otherwise. A hybrid gives the oxide the widest gap of these, and is the least suited to the metal. Against 10 measured barriers for electrons, in stacks with stoichiometric interfaces, HSE06 was 1.34 eV off on average (42% of their size), mostly too low. That failed our check, as it did no better between like cases than predicting no change. Against 8 measured barriers for electrons, in stacks with oxidised interfaces, HSE06 was 0.80 eV off on average (25% of their size), mostly too low. That failed our check, as it did no better between like cases than predicting no change. A defect's shift of the barrier had the measured sign in 9 of 9 cases in HSE06, as a median over sites, though 7 of those medians were under 0.1 eV. No formation energy or size of a shift was checked. The cell is neutral, so any charge on the defect comes from the electrodes, whose Fermi level sets it. Every value is for this cell's 9.4 × 10¹³ defects per cm², with no correction to a lone defect. Inside the oxide that density favours smaller charges, lowers a positive defect's levels and raises a negative one's. No value has vibrations or temperature. The site lies 10.0 Å from the electrode's outer plane at interface 1, in the monoclinic HfO₂, where O198 had three Hf."], "members": [{"member": "C", "note": "Its charge state is −1 in HSE06, LAK and r²SCAN. In HSE06 charge −2 is only 0.03 eV higher, and may well be the lower for a lone defect.", "HSE06": 8.86, "LAK": 9.1, "r²SCAN": 9.0}, {"member": "Cl", "note": "Its charge state is +1 in HSE06, LAK and r²SCAN. In HSE06 and r²SCAN the bonding also changed over 5 Å from the defect (5 bonds), which is particular to this model, and the bands' shifts include that dipole. ", "HSE06": 4.77, "LAK": 4.93, "r²SCAN": 4.56}, {"member": "F", "note": "Its charge state is +1 in HSE06, LAK and r²SCAN. In HSE06 and r²SCAN the bonding also changed over 5 Å from the defect (N21–Hf278, N116–Hf130, Hf130–O149 and O258–Hf278), which is particular to this model, and the bands' shifts include that dipole.", "HSE06": 0.08, "LAK": -0.16, "r²SCAN": -0.15}, {"member": "H", "note": "Its charge state is +1 in HSE06, LAK and r²SCAN. In HSE06 and r²SCAN the bonding also changed over 5 Å from the defect (N21–Hf278, N116–Hf130, Hf130–O149 and O258–Hf278), which is particular to this model, and the bands' shifts include that dipole.", "HSE06": 4.75, "LAK": 4.76, "r²SCAN": 4.73}, {"member": "N", "note": "Its charge state is −1 in HSE06, LAK and r²SCAN.", "HSE06": 3.97, "LAK": 4.15, "r²SCAN": 4.09}], "agreement": {"margin": 0.05, "all methods": {"on_each_member's_sign": {"agree": 4, "disagree": 1}, "on_each_pair's_order": {"agree": 9, "disagree": 1}}, "LAK against HSE06": {"on_each_member's_sign": {"agree": 4, "disagree": 1}, "on_each_pair's_order": {"agree": 9, "disagree": 0, "too_close_to_tell": 1}, "mean_difference": 0.07, "mean_absolute_difference_as_percent_of_the_mean_size": 3.7, "mean_absolute_difference_in_changes_between_members_as_percent_of_their_mean_size": 6.2}, "r²SCAN against HSE06": {"on_each_member's_sign": {"agree": 4, "disagree": 1}, "on_each_pair's_order": {"agree": 9, "disagree": 0, "too_close_to_tell": 1}, "mean_difference": -0.04, "mean_absolute_difference_as_percent_of_the_mean_size": 3.2, "mean_absolute_difference_in_changes_between_members_as_percent_of_their_mean_size": 5.8}}}]}